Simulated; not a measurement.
{"formula": "SiC", "space_group": "P6_3mc", "property": "point defect", "of": {"defect": "C vacancy"}, "method": {"name": "DD-RSH-CAM supercell at one k-point, with the atoms relaxed from where r²SCAN left them after a search in PBEsol, and corrected for its size, with r²SCAN's changes of energy in a larger supercell of 156 atoms", "program": "VASP 6.6.1, with our DFT code for the band gap and the permittivities, and pydefect 0.10.1 for the correction", "known_error": "Seven anion vacancies' levels were 0.2 eV from measured ones on average; those tests had no larger supercell and no relaxation in the hybrid."}, "notes": ["Charges from +4 to −4 were calculated, in a supercell of 64 atoms whose images lie 9.6 Å apart. There, at one mean-value k-point, away from Γ, VASP relaxed 24 defect structures with PBEsol, and then, with r²SCAN, the best at each charge that the defect held. A relaxation stops, often at its first step in the second functional, once it is predicted to gain under 4 meV more in the first or 8 meV in the second, and that gain is counted. One that runs out of steps may have up to 50 meV left. The size correction (after Kumagai and Oba) uses a static permittivity of 9.6 to 10.7 by axis.", "The remaining notes are on the crystal's structure and ground state.", "The gap in r²SCAN is typically 20 to 30% too narrow, by our tests."], "caution": "Some of these results are doubtful; see the notes after them.", "values": {"host_band_gap_eV": 3.44, "stable_charges": [2, 1, 0, -2], "further_charges_may_be_stable": true, "transition_levels": [{"charges": "+2/+1", "above_valence_band_eV": 1.77, "below_conduction_band_eV": 1.67}, {"charges": "+1/0", "above_valence_band_eV": 1.92, "below_conduction_band_eV": 1.52}, {"charges": "0/-2", "above_valence_band_eV": 2.79, "below_conduction_band_eV": 0.65}], "capture_of_a_carrier": {"charge_before": 1, "captures": "hole", "zero_phonon_line_eV": 1.77, "relaxation_energy_eV": 0.41, "mean_phonon_energy_meV": 73, "huang_rhys_factor": 5.5, "classical_barrier_to_nonradiative_capture_eV": 1.15, "emission_peak_if_radiative_eV": 1.37, "emission_width_at_300_K_eV": 0.43}}, "structure": {"cell": {"a": 3.075, "c": 5.048}, "sites": [["Si", "2b", "1/3", "2/3", 0], ["C", "2b", "1/3", "2/3", 0.3758]], "relaxed_in": "r²SCAN", "starting_structure": "a measured one from the Crystallography Open Database"}, "ground_state": {"method": "r²SCAN", "program": "our DFT code", "energy_above_hull_meV_per_atom": 0, "magnetic_order": "none"}, "notes_on_the_results": {"notes": ["VASP then relaxed the perfect cell and seven of the defect's structures in DD-RSH-CAM, on the same lattice. The perfect cell's atoms hardly moved. The valence-band top is the perfect cell's highest level, moved by r²SCAN's step from its k-point to the true top, and the gap of 3.4 eV is DD-RSH-CAM's by our DFT code. DD-RSH-CAM's share of exact exchange falls from 100% at short range to 15% at long range, which is the inverse of the crystal's electronic permittivity, and is half way between at 0.3 Å.", "With r²SCAN, VASP also relaxed the states that are stable or nearly so in a larger supercell, of 156 atoms whose images lie 12.2 Å apart, and corrected them likewise. That changed their energies by +0.30 eV at +2, +0.27 eV at +1, +0.11 eV at 0, +0.10 eV at −1 and +0.06 eV at −2. DD-RSH-CAM wasn't run in that cell, and its energies at those charges are given the same changes. A still larger cell might move a level by up to as much again, either way.", "As the Fermi level rises through the gap, the defect's charge goes from +2 to +1, then 0, then −2. (+2/+1) lies 1.77 eV above the valence-band top and 1.67 eV below the conduction-band bottom. (+1/0) lies 1.92 eV above the valence-band top and 1.52 eV below the conduction-band bottom. (0/−2) lies 2.79 eV above the valence-band top and 0.65 eV below the conduction-band bottom. It takes more than one electron at once, but there the charge −1 lies 0.02 eV higher, so near that a negative U isn't shown.", "Counting from the valence-band top, the study from r²SCAN's energies, in HSE06's gap of 3.2 eV, has (+2/+1) at 1.66 eV; (+1/0) at 1.89 eV; (0/−1) at 2.66 eV; (−1/−2) at 2.72 eV. That puts (+2/+1) 1.50 eV, (+1/0) 1.27 eV, (0/−1) 0.50 eV and (−1/−2) 0.45 eV below HSE06's conduction-band bottom.", "At a charge of +2, its 4 nearest Si (at first 1.89 Å away) move about 0.15 Å outwards. At a charge of +1, with one unpaired electron and 48% of the atoms' spin on one Si, its 4 nearest Si (at first 1.89 Å away) move about 0.05 Å outwards. At a charge of 0, its 4 nearest Si (at first 1.89 Å away) move about 0.05 Å inwards. At a charge of −2, its 4 nearest Si (at first 1.89 Å away) move by up to 0.6 Å inwards.", "The defect's own relaxation in DD-RSH-CAM gained 0.00 eV at +2, 0.01 eV at +1, 0.01 eV at 0, 0.00 eV at −1, 0.00 eV at −2, 0.01 eV at −3 and 0.01 eV at −4.", "At a charge of +1 the defect can capture a hole from the valence-band top, which frees 1.77 eV. The atoms then move, by 1.0 amu^½ Å in mass-weighted distance, and give 0.41 eV to phonons, so the emission peaks at 1.37 eV. Of that relaxation, 0.12 eV is the correction for the cell's size, mostly for the ions' polarisation beyond it. The motion and its forces are only those within the cell. By the forces that set off that motion, the phonons' mean energy is 73 meV, and so the Huang–Rhys factor is 5.5. That makes the band 0.41 eV wide at half its height in the cold, and 0.43 eV at 300 K. The two states' parabolas cross 1.1 eV up, which is the classical barrier to capture without light. Any error in DD-RSH-CAM's gap passes into these energies. Stiff modes rule the phonons' mean energy, so the Huang–Rhys factor is a lower bound. This hybrid's light wasn't checked against measurement.", "The charge +1 is stable by only 0.07 eV, which is within this method's error, so it may not be stable at all.", "Another form of this crystal is 4 meV per atom lower, so this one may be unstable to a distortion that this supercell can't hold.", "The remaining notes are on the crystal's structure and ground state.", "Another structure of this formula is level with the crystal within the error of its estimate. The estimate rests on a stored DFT result in VASP's r²SCAN, shifted by a fit to the scale of our DFT code's r²SCAN. Only the shift depends on a structure that a learned potential relaxed."]}, "run_times": {"this_property": ["Our DFT code, r²SCAN DFPT permittivity and Born charges with their ground state (4 atoms, 320 k-points, 320-point k-mesh for the density and further k-points of its own for the field's response): 9 s on 4 vCPUs (AMD EPYC).", "Our DFT code, RPA@r²SCAN dielectric matrix at one q-point with its ground state (4 atoms, 18 k-points, 371 empty bands, 150 eV screening cutoff): 3 s on 4 vCPUs (AMD EPYC).", "Our DFT code, DD-RSH-CAM single point (4 atoms, 320 k-points): 5 s on 16 vCPUs (AMD EPYC).", "Our DFT code, DD-RSH-CAM's screened stand-in single point with band energies (4 atoms, 320 k-points, bands at 1 k-point): 9 s on 16 vCPUs (AMD EPYC).", "Our DFT code, r²SCAN single point (4 atoms, 320 k-points): 3 s on 4 vCPUs (AMD EPYC).", "Our DFT code, HSE06 single point with band energies (4 atoms, 320 k-points, bands at 1 k-point): 7 s on 16 vCPUs (AMD EPYC).", "Our DFT code, r²SCAN single point with band energies (4 atoms, 600 k-points, bands at 4 k-points): 3 s on 4 vCPUs (AMD EPYC).", "Our DFT code, r²SCAN DFPT Γ-point phonons, permittivity and Born charges with their ground state (4 atoms, 320 k-points, 320-point k-mesh for the density and further k-points of its own for the field's response): 12 s on 4 vCPUs (AMD EPYC).", "pydefect, finite-size charge corrections, 39 runs: 2 to 3 s each on 4 vCPUs (AMD EPYC), summing to 83 s.", "Its runs, timed or not, include those on the perfect crystal, and the semilocal search for the defect's structures."]}}